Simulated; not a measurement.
{"formula": "AgCu2AlSe4", "space_group": "I-42m", "property": "electric field gradients and quadrupole couplings", "method": {"name": "r²SCAN", "program": "dft", "known_error": "In our tests on 74 crystals, 83 quadrupole couplings of various elements lay typically 10% from the measured ones, and within 25% four times in five, though small ones can be far off."}, "notes": ["The gradients are for atoms at rest. Vzz is the tensor's principal value of largest size. A coupling is the size of eQVzz/h, for the isotope's tabulated quadrupole moment Q (Stone, IAEA, INDC(NDS)-0833, 2021)."], "caution": "Some of these results are doubtful; see the notes after them.", "structure": {"cell": {"a": 5.727, "c": 10.889}, "sites": [["Ag", "2a", 0, 0, 0], ["Cu", "4d", 0, 0.5, 0.25], ["Al", "2b", 0, 0, 0.5], ["Se", "8i", 0.2354, 0.2354, 0.3664]], "relaxed_in": "r²SCAN", "starting_structure": "a calculated one from the Alexandria database"}, "values": {"sites": {"Ag": {"Vzz_1e21_V_per_m2": 1.56, "asymmetry": 0.0}, "Cu": {"Vzz_1e21_V_per_m2": -0.03}, "Al": {"Vzz_1e21_V_per_m2": -0.5, "asymmetry": 0.0, "isotope": "27Al", "quadrupole_coupling_size_MHz": 1.76, "highest_NQR_line_MHz": 0.529}, "Se": {"Vzz_1e21_V_per_m2": -2.88, "asymmetry": 0.94}}}, "ground_state": {"method": "r²SCAN", "program": "dft", "energy_above_hull_meV_per_atom": 47, "magnetic_order": "none"}, "notes_on_the_results": {"notes": ["By Löwdin's projections, Cu's d orbitals hold 9.67 electrons, and dxy + dx²−y² − (dxz + dyz)/2 − dz² is −0.03, with z along the axis of Vzz. These counts move charge from anions to cations, so they compare only between sites with like neighbours, and to about 0.03 electron. A positive imbalance makes Vzz more positive, but uneven p orbitals, which aren't counted, often outweigh it.", "At Ag, Al and Se, a coarser mesh of k-points may change the gradient by up to a quarter, or by 0.04 × 10²¹ V/m² where it is small.", "At Cu the asymmetry comes out as 0.00, with Vzz along c, and 63Cu's coupling and highest NQR line as 0.154 and 0.077 MHz. Only Vzz is given as a value, and it shows only that the gradient is near zero, since in a metal so small a one may be mostly the k-mesh's noise.", "Where the asymmetry is near 1, Vzz's sign and axis say little."]}, "run_times": {"this_property": ["r²SCAN single point with electric field gradients (8 atoms, 2,304 k-points): 23 s on 16 vCPUs (AMD EPYC).", "r²SCAN single point with electric field gradients (8 atoms, 1,024 k-points): 41 s on 4 vCPUs (AMD EPYC).", "r²SCAN single point (8 atoms, 600 k-points): 40 s on 4 vCPUs (AMD EPYC).", "Together these used 12 vCPU-minutes."]}}